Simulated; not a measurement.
{"formula": "K3AlF6", "space_group": "I4/m", "property": "relaxed structure and ground state", "method": {"name": "optB86b-vdW", "program": "VASP 6.6.1", "in_general": "The crystal is relaxed with density functional theory in VASP, a plane-wave PAW code, using optB86b-vdW, a nonlocal van der Waals functional, with spin. DFT starts from a learned potential's guess (PET-MAD or PET-OMat) where that lies near the starting structure, and from the starting structure too where the guess goes far. A few collinear magnetic orders are tried wherever a moment survives, and the relaxation keeps the starting symmetry unless such an order lowers it. All this is at 0 K, for perfectly ordered crystals, without zero-point energy, spin–orbit coupling or a Hubbard U. VASP gives the energies, forces and stresses, and our own optimiser moves the atoms and the cell, with the stress corrected for the finite cutoff.", "caveats": ["This is β-K₃AlF₆, which is stable only when hot. The form at room temperature is a far larger superstructure, with other rotations of the AlF₆ octahedra."]}, "structure": {"cell": {"a": 13.302, "c": 8.6}, "sites": [["K", "2a", 0, 0, 0], ["K", "4d", 0, 0.5, 0.25], ["K", "8h", 0.2374, 0.4118, 0], ["K", "16i", 0.1058, 0.2152, 0.2263], ["Al", "2b", 0, 0, 0.5], ["Al", "8h", 0.0924, 0.6958, 0], ["F", "4e", 0, 0, 0.2895], ["F", "8h", 0.0388, 0.349, 0], ["F", "8h", 0.0447, 0.8232, 0], ["F", "8h", 0.1372, 0.5685, 0], ["F", "8h", 0.2217, 0.7459, 0], ["F", "8h", 0.3755, 0.5621, 0], ["F", "16i", 0.094, 0.6979, 0.2138]], "relaxed_in": "optB86b-vdW", "starting_structure": "a calculated one from the Materials Project", "before_relaxation": {"space_group": "I4/m", "cell": {"a": 13.239, "c": 8.56}, "sites": [["K", "2a", 0, 0, 0], ["K", "4d", 0, 0.5, 0.25], ["K", "8h", 0.2368, 0.412, 0], ["K", "16i", 0.1064, 0.2148, 0.226], ["Al", "2b", 0, 0, 0.5], ["Al", "8h", 0.0927, 0.6957, 0], ["F", "4e", 0, 0, 0.2902], ["F", "8h", 0.0385, 0.3467, 0], ["F", "8h", 0.0479, 0.8236, 0], ["F", "8h", 0.1353, 0.5682, 0], ["F", "8h", 0.2222, 0.7432, 0], ["F", "8h", 0.3762, 0.5618, 0], ["F", "16i", 0.0942, 0.6976, 0.2126]]}}, "values": {"volume_Å3_per_atom": 15.22, "density_g_per_cm3": 2.82, "formation_energy_eV_per_atom": -3.329, "band_gap_eV": 6.75, "least_direct_gap_eV": 6.75, "magnetic_order": "none"}, "notes_on_the_results": {"notes": ["Relaxed K₃AlF₆: space group I4/m, 50 atoms in the primitive cell, 15.22 Å³ per atom, 2.82 g/cm³", "Neighbours: K1 has 6 F (4 at 2.43 and 2 at 2.49 Å) [KF₆ octahedron]. K2 has 12 F (4 at 2.93, 4 at 2.96 and 4 at 2.99 Å) [KF₁₂ cuboctahedron]. K3 has 7 F at 2.47 to 2.77 Å [distorted KF₇ pentagonal bipyramid]. K4 has 11 F at 2.71 to 3.24 Å. Al1 and Al2 have 6 F at 1.79 to 1.85 Å [AlF₆ octahedron]. F1 and F4 have 1 Al at 1.79 to 1.81 Å and 5 K (1 at 2.47 to 2.49 and 4 at 2.96 to 3.24 Å). F2 has 1 Al at 1.84 Å and 5 K (1 at 2.77, 2 at 2.78 and 2 at 2.99 Å). F3 and F7 have 1 Al at 1.81 to 1.84 Å and 5 K (1 at 2.43 to 2.52 and 4 at 2.84 to 3.13 Å). F5 has 1 Al at 1.84 Å and 5 K (1 at 2.54, 2 at 2.77 and 2 at 3.12 Å). F6 has 1 Al at 1.85 Å and 4 K at 2.71 Å. The shortest K–Al distance is 3.48 Å and K–K 3.55 Å.", "Formation energy: −3.329 eV per atom, from bcc K (space group Im-3m), fcc Al (space group Fm-3m) and F₂ molecules.", "Magnetism: no moments survive from a start with parallel spins.", "Band gap (optB86b-vdW): 6.75 eV, direct, at Γ."]}, "run_times": {"this_calculation": ["The learned potential PET-MAD, first guess at the structure, which DFT may not use (50 atoms): 13 s on 4 vCPUs (Intel Xeon).", "VASP, optB86b-vdW single point, 2 runs (50 atoms): 4.7 min (3×3×3 k-mesh, spin-polarised, light settings) and 12 min (32 k-points) on 32 vCPUs (AMD EPYC).", "The learned potential PET-OMat, finite-difference Hessian to precondition DFT's relaxation (50 atoms): 11 s on 4 vCPUs (Intel Xeon).", "VASP, optB86b-vdW relaxation (50 atoms, 3×3×3 k-mesh, 4 steps): 12 min on 32 vCPUs (AMD EPYC).", "VASP, optB86b-vdW single point with band energies (50 atoms, 3×3×3 k-mesh, bands at 42 k-points): 18 min on 32 vCPUs (Intel Xeon).", "Together these used 25 vCPU-hours."]}}